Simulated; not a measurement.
{"formula": "LiInSeS", "space_group": "I2_12_12_1", "property": "refractive index and optical absorption", "method": {"name": "r²SCAN by independent particles, moved to HSE06's gap, without excitons, local fields, phonons or spin–orbit coupling", "program": "dft", "known_error": "In our tests on 54 crystals with direct gaps over 1.2 eV, it missed the refractive index measured below the gap by 3% on average, while Abbe numbers were about a quarter too high, and absorption near the edge was often only half the measured."}, "notes": ["The onsets share the error of HSE06's gap. In our tests on 150 semiconductors to which it gave 1 to 4 eV, HSE06 missed the measured gap by 0.3 eV on average, and was up to about 1 eV too narrow in ionic ones.", "The remaining notes are on the crystal's structure and ground state.", "The gap in r²SCAN is typically 20 to 30% too narrow, by our tests."], "caution": "Some of these results are doubtful; see the notes after them.", "structure": {"cell": {"a": 5.783, "b": 5.907, "c": 11.469}, "sites": [["Li", "4c", 0, 0.25, 0.1118], ["In", "4c", 0, 0.25, 0.6234], ["Se", "4a", 0.2327, 0, 0.25], ["S", "4b", 0.25, 0.5043, 0]], "relaxed_in": "r²SCAN", "starting_structure": "a calculated one from the Open Quantum Materials Database"}, "values": {"refractive_index_at_long_wavelengths": 2.25, "electronic_permittivity": 5.06, "refractive_index_at_589_nm": 2.38, "refractive_index_at_589_nm_by_polarisation": {"along a": 2.39, "along b": 2.37, "along c": 2.38}, "birefringence_at_long_wavelengths": 0.016, "birefringence_at_589_nm": 0.021, "abbe_number": 11, "onset_of_direct_absorption_at_1_per_μm_eV": 2.94, "onset_above_band_gap_eV": 0.03, "onset_of_direct_absorption_at_10_per_μm_eV": 3.62, "direct_absorption_at_589_nm_per_μm": 0, "efficiency_of_an_ideal_solar_cell_0.5_μm_thick_by_direct_absorption_percent": 5.3}, "ground_state": {"method": "r²SCAN", "program": "dft", "energy_above_hull_meV_per_atom": 4, "magnetic_order": "none"}, "notes_on_the_results": {"notes": ["Every transition is moved up by 0.51 eV, which makes the least direct gap 2.91 eV, as in HSE06. That is also its band gap.", "The transition across r²SCAN's least direct gap, at Γ, is allowed: its Kane energy 2|p|²/m is 7.76 eV, as a mean over polarisations (8.2 along a, 7.3 along b and 7.7 along c). That is summed over the 3 transitions within about 0.03 eV of the lowest.", "The polarisations' onsets lie close together: their spread, from where one reaches 1 per μm to where all do, is 0.02 eV.", "Up to 10 eV, the mean ε₂, smoothed by 0.1 eV, has a peak of 7.5 at 6.4 eV.", "Sunlight (AM1.5G) offers 2.4 mA/cm² above the band gap of 2.91 eV, of which a film 500 nm thick on a mirror, with no reflection at its front, absorbs 2.2. With only the radiative loss of a perfect absorber with that gap, a film's efficiency would be 5.3%.", "Spin–orbit coupling, which is left out, narrows the band gap by 0.07 eV, and may move the onsets by as much."]}, "run_times": {"this_property": ["HSE06 single point with band energies (8 atoms, 48 k-points, bands at 2 k-points): 18 s on 16 vCPUs (Intel Xeon).", "r²SCAN single point with independent-particle optics (8 atoms, 96 k-points, 48-point k-mesh for the optics, 75 bands, k·p interpolation between the k-points): 54 s on 4 vCPUs (Intel Xeon).", "r²SCAN single point with independent-particle optics (8 atoms, 96 k-points, 1 k-point for the optics, 15 empty bands): 17 s on 4 vCPUs (Intel Xeon).", "Together these used 9.5 vCPU-minutes."]}}